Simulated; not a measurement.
{"formula": "Ti5NbFe4", "space_group": "P4/mmm", "property": "optical response and colour of a metal", "method": {"name": "r²SCAN", "program": "dft", "known_error": "In our tests on 21 metals, its reflectance near 633 nm missed the measured one by 4 percentage points in the median, but by 19 to 28 in copper, TiN and AuAl₂, and in an earlier test by 38 in VN."}, "notes": ["The spectrum is that of independent particles, without local fields or spin–orbit coupling. The free electrons' damping isn't calculated, but taken as 0.1 eV. The transitions between bands are smeared by 0.1 eV, and their lifetimes, which would smooth peaks and dips, are left out.", "A reflectance is a flat surface's at normal incidence, and the colour is that of its mirror reflection in daylight. They and ε are means over polarisations. The film is free-standing and has that mean ε, and the sunlight is AM1.5G. The sphere is far smaller than the wavelength, and a value for a range is a mean over photon energy.", "The lowest plasmon is taken as the first energy at which ε₁ rises through zero with an ε₂ under 2, or under 5 if that zero is sharp. The strongest peak of energy loss can lie far higher. Over 8 eV ε₁ often grazes zero, so the plasmon can be many eV wide, and another zero could have counted. Its energy hasn't been tested against measurement.", "The remaining notes are on the crystal's structure and ground state.", "r²SCAN puts the magnetic metals Cr, Fe and Co too low in energy beside many of their compounds, so one that has been made can seem unstable, most of all where that element is among its competing phases."], "values": {"unscreened_plasma_energy_of_free_electrons_eV": 3.15, "least_unscreened_plasma_energy_over_polarisations_eV": 2.27, "polarisation_of_plasmon_and_onset": "across c", "lowest_plasmon_eV": 10.22, "interband_onset_eV": null, "reflectance_percent": {"450 nm": 57, "550 nm": 59, "633 nm": 58, "650 nm": 58}, "permittivity_at_633_nm": {"ε1": 12, "ε2": 34}, "interband_ε2": {"0.5 eV": 39, "0.75 eV": 36, "1 eV": 38, "1.25 eV": 31, "1.5 eV": 30, "2 eV": 34, "3 eV": 31, "5 eV": 11}, "colour_CIELAB": {"L*": 81, "a*": 0, "b*": 0, "C*": 0}, "sunlight_absorbed_by_an_opaque_piece_percent": 42, "daylight_through_a_10_nm_film_percent": 13, "width_of_hyperbolic_range_eV": 0.0, "absorption_of_a_small_sphere_in_water_um2_per_um3": {"400 to 700 nm": 7.7, "700 to 1350 nm": 3.3}, "mean_interband_ε2_from_800_to_2500_nm": 34}, "structure": {"cell": {"a": 2.947, "c": 15.729}, "sites": [["Ti", "1a", 0, 0, 0], ["Ti", "2g", 0, 0, 0.1864], ["Ti", "2g", 0, 0, 0.3723], ["Nb", "1d", 0.5, 0.5, 0.5], ["Fe", "2h", 0.5, 0.5, 0.0935], ["Fe", "2h", 0.5, 0.5, 0.2809]], "relaxed_in": "r²SCAN", "starting_structure": "a calculated one from the Alexandria database"}, "ground_state": {"method": "r²SCAN", "program": "dft", "energy_above_hull_meV_per_atom": 22, "magnetic_order": "none"}, "notes_on_the_results": {"notes": ["The free electrons' plasma energy is 3.15 eV (3.5 across c and 2.3 along c). The plasmon is given for light polarised across c, where the crystal conducts best. That polarisation's ε₁ first rises through zero at 0.59 eV, but with an ε₂ of 42 that is too damped to count as a plasmon. The lowest zero that is sharp, or has little loss, is the plasmon at 10.22 eV.", "Up to 8 eV, the mean ε₂ of the transitions between bands has a local peak of 26 at 4.2 eV. For light polarised across c, the ε₂ of the transitions between bands is already over 1 at 0.3 eV, the lowest energy that is looked at, so no onset is given. A clear window, in which it stays under 1 just above the plasmon, is looked for only where the plasmon lies under 5 eV.", "Between 0.5 and 5 eV, a small sphere of it in water absorbs with its most prominent peak at 3.84 eV, where its cross-section for each volume is 23 μm² per μm³ and ε is −2.9 + 17i for the polarisation that absorbs most. By 5 eV that cross-section has risen further, to 32. The sphere's plasmon needs ε₁ near −3.5 and a small ε₂."]}, "run_times": {"this_property": ["r²SCAN single point with independent-particle optics (10 atoms, 484 k-points, 93 empty bands): 31 min on 4 vCPUs (AMD EPYC)."]}}